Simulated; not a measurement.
{"series": "Capture at the levels of N_O–Y_Hf in Hf₀.₅Zr₀.₅O₂ in hafnia's polar orthorhombic form, with Hf and Zr in alternate (001) planes", "what_changes": "the charge", "about": "These values are gathered from the members' own records, and the series may have further members that aren't given here. A pair of members is compared in the methods that have both. The methods disagree on it if two put it in opposite orders, each by more than any stated margin, and it's otherwise too close to tell if one is within that margin. Signs are counted likewise. A percentage is null where the mean size is within the margin. Agreement between methods doesn't show that they're right.", "quantities": [{"quantity": "the level above the valence band, in eV", "methods_and_checks": ["DFT, in supercells of 120 to 224 sites, with the screened hybrid HSE06, r²SCAN with 1/ε∞ of exact exchange (DD-r²SCAN), the middle-range hybrid HISS and plain r²SCAN. Each has its own band edges and its own curves, along the line between the two charges' minima. A small v is a vacancy. HSE06's levels passed their lab check, missing 55 measured ones, mostly in Si, Ge and GaN, by 0.13 eV on average (10% of the gap), while HISS's and r²SCAN's failed it. HSE06's differences within a host missed by 0.14 eV, nearly their own mean size, its only three in oxides were about 0.4 eV too shallow, and no gate oxide or silicon nitride was checked."], "members": [{"member": "(+2/+1)", "note": "It lies on site 1 of O's 4 kinds (1 Hf and 2 Zr at a mean 2.11 Å in the crystal). Its own record has further notes. In N_O–Y_Hf(+2), N has left its site.", "HSE06": 1.9, "DD-r²SCAN": 2.05, "HISS": 2.36, "r²SCAN": 0.97}, {"member": "(+1/0)", "note": "It lies on site 1 of O's 4 kinds (1 Hf and 2 Zr at a mean 2.11 Å in the crystal).", "HSE06": 1.96, "DD-r²SCAN": 2.34, "HISS": 2.56, "r²SCAN": 1.17}, {"member": "(0/-1)", "note": "It lies on site 1 of O's 4 kinds (1 Hf and 2 Zr at a mean 2.11 Å in the crystal). -1 is never the stable charge. Its own record has further notes.", "HSE06": 2.32, "DD-r²SCAN": 2.43, "HISS": 2.76, "r²SCAN": 1.31}], "agreement": {"margin": 0.03, "all methods": {"on_each_member's_sign": {"agree": 3, "disagree": 0}, "on_each_pair's_order": {"agree": 3, "disagree": 0}}, "DD-r²SCAN against HSE06": {"on_each_member's_sign": {"agree": 3, "disagree": 0}, "on_each_pair's_order": {"agree": 3, "disagree": 0}, "mean_difference": 0.213, "mean_absolute_difference_as_percent_of_the_mean_size": 10.4, "mean_absolute_difference_in_changes_between_members_as_percent_of_their_mean_size": 64.3}, "HISS against HSE06": {"on_each_member's_sign": {"agree": 3, "disagree": 0}, "on_each_pair's_order": {"agree": 3, "disagree": 0}, "mean_difference": 0.5, "mean_absolute_difference_as_percent_of_the_mean_size": 24.3, "mean_absolute_difference_in_changes_between_members_as_percent_of_their_mean_size": 38.1}, "r²SCAN against HSE06": {"on_each_member's_sign": {"agree": 3, "disagree": 0}, "on_each_pair's_order": {"agree": 3, "disagree": 0}, "mean_difference": -0.91, "mean_absolute_difference_as_percent_of_the_mean_size": 44.2, "mean_absolute_difference_in_changes_between_members_as_percent_of_their_mean_size": 52.4}}}, {"quantity": "the mean of the two charges' relaxation energies, in eV", "methods_and_checks": ["DFT, in supercells of 120 to 224 sites, with the screened hybrid HSE06, r²SCAN with 1/ε∞ of exact exchange (DD-r²SCAN), the middle-range hybrid HISS and plain r²SCAN. Each has its own band edges and its own curves, along the line between the two charges' minima. A small v is a vacancy. These missed their lab check: 20 in HSE06, mostly in GaN, were too large by 0.17 eV on average (53% of their mean), as an offset and not a factor, though changes within a host were good to 28%."], "members": [{"member": "(+2/+1)", "note": "It lies on site 1 of O's 4 kinds (1 Hf and 2 Zr at a mean 2.11 Å in the crystal). Its own record has further notes. In N_O–Y_Hf(+2), N has left its site. HSE06's, DD-r²SCAN's, HISS's and r²SCAN's rest on an extended curve.", "HSE06": 3.22, "DD-r²SCAN": 3.38, "HISS": 3.67, "r²SCAN": 2.8}, {"member": "(+1/0)", "note": "It lies on site 1 of O's 4 kinds (1 Hf and 2 Zr at a mean 2.11 Å in the crystal).", "HSE06": 1.27, "DD-r²SCAN": 1.31, "HISS": 1.37, "r²SCAN": 1.16}, {"member": "(0/-1)", "note": "It lies on site 1 of O's 4 kinds (1 Hf and 2 Zr at a mean 2.11 Å in the crystal). -1 is never the stable charge. Its own record has further notes. r²SCAN's rests on an extended curve.", "HSE06": 2.98, "DD-r²SCAN": 3.11, "HISS": 3.31, "r²SCAN": 2.76}], "agreement": {"margin": 0.03, "all methods": {"on_each_member's_sign": {"agree": 3, "disagree": 0}, "on_each_pair's_order": {"agree": 3, "disagree": 0}}, "DD-r²SCAN against HSE06": {"on_each_member's_sign": {"agree": 3, "disagree": 0}, "on_each_pair's_order": {"agree": 3, "disagree": 0}, "mean_difference": 0.11, "mean_absolute_difference_as_percent_of_the_mean_size": 4.4, "mean_absolute_difference_in_changes_between_members_as_percent_of_their_mean_size": 6.2}, "HISS against HSE06": {"on_each_member's_sign": {"agree": 3, "disagree": 0}, "on_each_pair's_order": {"agree": 3, "disagree": 0}, "mean_difference": 0.293, "mean_absolute_difference_as_percent_of_the_mean_size": 11.8, "mean_absolute_difference_in_changes_between_members_as_percent_of_their_mean_size": 17.9}, "r²SCAN against HSE06": {"on_each_member's_sign": {"agree": 3, "disagree": 0}, "on_each_pair's_order": {"agree": 3, "disagree": 0}, "mean_difference": -0.25, "mean_absolute_difference_as_percent_of_the_mean_size": 10.0, "mean_absolute_difference_in_changes_between_members_as_percent_of_their_mean_size": 15.9}}}, {"quantity": "the classical barrier to capturing an electron, in eV, where the level is in the gap and the curves give one under 2.5", "methods_and_checks": ["DFT, in supercells of 120 to 224 sites, with the screened hybrid HSE06, r²SCAN with 1/ε∞ of exact exchange (DD-r²SCAN), the middle-range hybrid HISS and plain r²SCAN. Each has its own band edges and its own curves, along the line between the two charges' minima. A small v is a vacancy. These missed their lab check: half of 16 in HSE06 were 0.12 to 2.3 eV where the measured activation energy is under 0.09, so a high one doesn't show that the real capture is slow."], "members": [{"member": "(+2/+1)", "note": "It lies on site 1 of O's 4 kinds (1 Hf and 2 Zr at a mean 2.11 Å in the crystal). Its own record has further notes. In N_O–Y_Hf(+2), N has left its site. HSE06's, DD-r²SCAN's, HISS's and r²SCAN's rest on an extended curve.", "HSE06": 0.01, "DD-r²SCAN": 0.0, "HISS": 0.03, "r²SCAN": 0.01}, {"member": "(+1/0)", "note": "It lies on site 1 of O's 4 kinds (1 Hf and 2 Zr at a mean 2.11 Å in the crystal)."}, {"member": "(0/-1)", "note": "It lies on site 1 of O's 4 kinds (1 Hf and 2 Zr at a mean 2.11 Å in the crystal). -1 is never the stable charge. Its own record has further notes. HSE06's, DD-r²SCAN's, HISS's and r²SCAN's rest on an extended curve.", "HSE06": 0.05, "DD-r²SCAN": 0.01, "HISS": 0.06, "r²SCAN": 0.04}]}, {"quantity": "the classical barrier to capturing a hole, in eV, where the level is in the gap and the curves give one under 2.5", "methods_and_checks": ["DFT, in supercells of 120 to 224 sites, with the screened hybrid HSE06, r²SCAN with 1/ε∞ of exact exchange (DD-r²SCAN), the middle-range hybrid HISS and plain r²SCAN. Each has its own band edges and its own curves, along the line between the two charges' minima. A small v is a vacancy. These missed their lab check: half of 16 in HSE06 were 0.12 to 2.3 eV where the measured activation energy is under 0.09, so a high one doesn't show that the real capture is slow."], "members": [{"member": "(+2/+1)", "note": "It lies on site 1 of O's 4 kinds (1 Hf and 2 Zr at a mean 2.11 Å in the crystal). Its own record has further notes. In N_O–Y_Hf(+2), N has left its site.", "DD-r²SCAN": 0.07, "HISS": 0.07}, {"member": "(+1/0)", "note": "It lies on site 1 of O's 4 kinds (1 Hf and 2 Zr at a mean 2.11 Å in the crystal). DD-r²SCAN's rests on an extended curve.", "r²SCAN": 0.0}, {"member": "(0/-1)", "note": "It lies on site 1 of O's 4 kinds (1 Hf and 2 Zr at a mean 2.11 Å in the crystal). -1 is never the stable charge. Its own record has further notes.", "HSE06": 0.01, "DD-r²SCAN": 0.0, "HISS": 0.0}]}]}